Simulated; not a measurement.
{"formula": "ZrNi2Pt", "space_group": "I-4m2", "property": "relaxed structure and formation energy", "method": {"name": "r²SCAN", "program": "dft", "known_error": "On alloys and other crystals with few anions or none in our tests, it missed measured formation enthalpies by 0.05 eV per atom and volumes by 1.5% on average. Its competing phases and elements may have used any of our builds. Put on one zero, their energies agreed within 0.13 meV per atom in nine of ten, but about one magnetic run in fifty ended in another state."}, "notes": ["A learned potential took the relaxation's first steps, and DFT finished it. No distortion of lower symmetry was looked for, except any that an order of spins or orbitals brings, so the crystal may be unstable against one.", "The values with spin–orbit coupling rest on a further run, with no atom moved. All the others leave it out.", "The hull is built from a list of measured and predicted phases of these elements, in the same method. Most of those were relaxed by a learned potential and then loosely by DFT, which in a few left the potential's cell as it was.", "In our tests the cohesive energies of 22 transition metals missed by 0.4 eV per atom on average, and a compound carries its elements' errors in proportion.", "The states at the Fermi level are averaged over about 0.1 eV.", "A label such as Ni1 counts that element's sites, in the structure's order.", "The formation energy is relative to ω-Zr (lower in r²SCAN than its usual form), ferromagnetic fcc Ni and fcc Pt."], "structure": {"cell": {"a": 3.786, "c": 7.912}, "sites": [["Zr", "2a", 0, 0, 0], ["Ni", "2b", 0, 0, 0.5], ["Ni", "2c", 0, 0.5, 0.25], ["Pt", "2d", 0, 0.5, 0.75]], "relaxed_in": "r²SCAN", "before_relaxation": {"source": "a calculated one from the Alexandria database", "space_group": "I-4m2", "cell": {"a": 3.828, "c": 7.973}, "sites": [["Zr", "2a", 0, 0, 0], ["Ni", "2b", 0, 0, 0.5], ["Ni", "2c", 0, 0.5, 0.25], ["Pt", "2d", 0, 0.5, 0.75]]}}, "values": {"formation_energy_eV_per_atom": -0.632, "energy_above_hull_meV_per_atom": 77, "cohesive_energy_eV_per_atom": 5.8, "band_gap_eV": 0.0, "states_at_fermi_level_per_eV_per_atom": 0.49, "unenhanced_sommerfeld_coefficient_mJ_per_K2_per_mol_of_atoms": 1.16, "density_g_per_cm3": 11.82, "volume_Å3_per_atom": 14.18, "magnetic_order": "none", "formation_energy_with_spin_orbit_eV_per_atom": -0.627, "band_gap_with_spin_orbit_eV": 0.0, "states_at_fermi_level_with_spin_orbit_per_eV_per_atom": 0.49, "dimensions_of_bonding": 3, "is_polar": false, "nearest_neighbours_Å": {"Ni–Pt": 2.68, "Zr–Ni": 2.68}, "neighbours": {"Zr": "8 Ni (4 at 2.68 and 4 at 2.74 Å) and 4 Pt at 2.74 Å [cuboctahedron]", "Ni1": "4 Zr at 2.68 Å, 4 Ni at 2.74 Å and 4 Pt at 2.74 Å [cuboctahedron]", "Ni2": "4 Pt at 2.68 Å, 4 Zr at 2.74 Å and 4 Ni at 2.74 Å [cuboctahedron]", "Pt": "8 Ni (4 at 2.68 and 4 at 2.74 Å) and 4 Zr at 2.74 Å [cuboctahedron]"}, "shortest_distances_of_other_pairs_Å": {"Zr–Zr": 3.79, "Pt–Pt": 3.79}, "lowest_mixture_of_other_formulas": [{"formula": "ZrNi3", "space_group": "P6_3/mmc", "share_of_atoms": 0.5, "formation_energy_eV_per_atom": -0.441, "structure_is_from": "the Materials Project"}, {"formula": "ZrNiPt2", "space_group": "Cmcm", "share_of_atoms": 0.5, "formation_energy_eV_per_atom": -0.935, "structure_is_from": "our own calculations"}], "energy_above_that_mixture_meV_per_atom": 56}, "notes_on_the_results": {"notes": ["The crystal lies 77 meV per atom above another structure of this formula, one built by analogy with a form of ZrPd₂Pt, in space group Cmcm. That structure has a formation energy of −0.709 eV per atom and 14.1 Å³ per atom, and is listed with 8 atoms in its primitive cell. On its own mesh of k-points, that structure's gap is zero in r²SCAN.", "No lower state came from starting with parallel or opposed spins. The first, coarse run had moments, which died in the relaxation."]}, "run_times": {"relaxation_and_ground_state": ["The learned potential PET-OMat, first guess at the structure, which DFT may not use (4 atoms): 7 s on 4 vCPUs (AMD EPYC).", "r²SCAN single point, 10 runs: from 10 s (4 atoms, 147 k-points, spin-polarised) to 64 s (8 atoms, 300 k-points, spin-polarised, light settings) on 4 vCPUs (Intel Xeon), summing to 5.1 min.", "r²SCAN relaxation, 2 runs (4 atoms, 800 k-points, spin-polarised, 5 steps): 39 to 40 s each on 4 vCPUs (Intel Xeon).", "r²SCAN relaxation (4 atoms, 3,888 k-points, 4 steps): 12 s on 16 vCPUs (Intel Xeon).", "r²SCAN single point with band energies (4 atoms, 864 k-points, bands at 301 k-points): 29 s on 4 vCPUs (Intel Xeon).", "r²SCAN single point with density of states (4 atoms, 15×15×15 k-mesh): 39 s on 4 vCPUs (Intel Xeon).", "r²SCAN+SOC single point with density of states (4 atoms, 15×15×15 k-mesh): 35 s on 16 vCPUs (Intel Xeon).", "Together these used 43 vCPU-minutes."]}}